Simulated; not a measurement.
{"formula": "Tl4SiS4", "space_group": "Cc", "property": "orbital make-up of the electronic states", "method": {"name": "r²SCAN+rVV10, with Löwdin's projections of the states", "program": "our DFT code", "known_error": "In our tests on 61 crystals, our DFT code and VASP agreed within 0.05 eV on a centre and 1 point on a share nine times in ten, but another choice of orbitals often changes a share by 10 to 60% of itself, and typically moves a centre by 0.1 eV, or by 0.3 for an early metal's d and 0.7 for a metal's p."}, "notes": ["Our DFT code projects the states on free atoms' orbitals, made orthogonal by Löwdin's method, and our own script averages over energy, so counts and shares are approximate.", "A shell's centre is the mean energy of the middle 80% of its filled states, over all its element's atoms, and its marks are the means around their 10% and 90% points. Its count includes its share of the bonds, so a formally empty shell has one too.", "Energies are from the valence-band top, and states are counted down to −17 eV. A shell may have gaps between its marks, so its centre is a mean and needn't be a level. Weight in a distant band can pull a mark far out, and the centre too.", "The shares of the highest filled and the lowest empty state are means over any states that are degenerate with them. Those within 0.3 eV can differ, since a flatter band nearby can outweigh that state.", "The rest of the states lies in shells that aren't named, such as most elements' outer s, or in no orbital, as between the atoms.", "These states are calculated without spin–orbit coupling, which would split Tl 6p.", "The remaining notes are on the crystal's structure and ground state.", "The gap in r²SCAN+rVV10 is typically 20 to 30% too narrow, by our tests.", "With spin–orbit coupling a gap in r²SCAN+rVV10 is usually too narrow, so it needn't be nearer the real one than the gap without."], "values": {"filled_shells": {"Tl 6s": {"electrons_per_atom": 1.8, "centre_eV": -4.16, "lower_mark_eV": -6.1, "upper_mark_eV": -0.7}, "Tl 6p": {"electrons_per_atom": 1.0, "centre_eV": null, "lower_mark_eV": null, "upper_mark_eV": -0.9}, "Si 3p": {"electrons_per_atom": 2.2, "centre_eV": null, "lower_mark_eV": null, "upper_mark_eV": -2.9}, "S 3p": {"electrons_per_atom": 4.6, "centre_eV": -2.2, "lower_mark_eV": -5.5, "upper_mark_eV": -0.6}}, "shares_within_0.3_eV_of_the_valence_band_top_percent": {"S 3p": 67, "Tl 6s": 23, "Tl 6p": 7, "Si 3p": 1, "the rest": 3}, "shares_within_0.3_eV_of_the_conduction_band_bottom_percent": {"Tl 6p": 70, "S 3p": 9, "Tl 6s": 4, "Si 3p": 3, "the rest": 14}, "shares_of_the_highest_filled_state_percent": {"S 3p": 71, "Tl 6s": 17, "Tl 6p": 9, "the rest": 3}, "shares_of_the_lowest_empty_state_percent": {"Tl 6p": 72, "Tl 6s": 6, "S 3p": 6, "Si 3p": 3, "the rest": 13}}, "structure": {"cell": {"a": 12.526, "b": 11.184, "c": 7.513, "beta": 112.79}, "sites": [["Tl", "4a", 0, -0.0022, 0], ["Tl", "4a", 0.0902, 0.2909, 0.4738], ["Tl", "4a", 0.1625, 0.374, 0.9953], ["Tl", "4a", 0.2967, 0.1133, 0.9042], ["Si", "4a", 0.3731, 0.2102, 0.4487], ["S", "4a", 0.2066, 0.1475, 0.2644], ["S", "4a", 0.3523, 0.3484, 0.6271], ["S", "4a", 0.456, 0.2779, 0.2709], ["S", "4a", 0.4693, 0.0641, 0.6211]], "relaxed_in": "r²SCAN+rVV10", "starting_structure": "a calculated one from the Materials Project"}, "ground_state": {"method": "r²SCAN+rVV10", "program": "our DFT code", "energy_above_hull_meV_per_atom": 0, "magnetic_order": "none"}, "notes_on_the_results": {"notes": ["Part of Tl 6p lies far down, among the s bands, which pull its lower mark down to −12.6 eV, and can pull its centre too, which comes out at −3.90 eV, so neither is given as a value.", "Part of Si 3p lies far down, among the s bands, which pull its lower mark down to −12.5 eV, and can pull its centre too, which comes out at −6.76 eV, so neither is given as a value."]}, "run_times": {"this_property": ["Our DFT code, r²SCAN+rVV10 single point with density of states (18 atoms, 36 k-points, 392-point k-mesh for the density of states): 89 s on 16 vCPUs (AMD EPYC)."]}}